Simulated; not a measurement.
{"material": "amorphous P₂O₅ on Si", "family": "amorphous insulators on silicon, germanium and other cubic channels", "design": {"channel": "Si", "host": "P", "guest": null, "share": 0.3, "nitrogen": 0}, "what": "one periodic stack of amorphous P₂O₅ and Si(001), with two interfaces", "formula": "O101P34Si88", "method": "A stack is periodic, with two abrupt interfaces on Si(001), and has no native oxide, interlayer, hydrogen or fixed charge. The insulator has just enough extra anions to take the electrons of the faces' cut bonds. The insulator was melted and quenched between the faces by the learned potential PET-MAD, with every mass set to 25 u, under restraints that keep the channel whole, its back bonds free of anions, the anions apart and the film unpolarised. Then r²SCAN relaxed it for up to about eight steps at one k-point, with the channel's inner planes held, and lined up the two sides by the potentials at their atoms. The insulator's edges are medians over 6 cells of the glass alone, which PET-MAD quenched and r²SCAN relaxed. They are from PBE0 with 1/ε∞ of exact exchange, in one snapshot of PET-MAD's zero-point and 300 K vibrations. The channel's edges are HSE06's at r²SCAN's lattice, with the valence edge raised as spin–orbit coupling raises r²SCAN's. The code is our DFT code, but for the channel's lattice and spin–orbit shift and the glass's ε∞, which are VASP's.", "check_against_measurements": {"summary": "This method failed its check, against internal photoemission from one group on 12 channels and photoemission from seven groups on silicon. Between channels, a change in the insulator's conduction edge over the channel's valence edge was 0.68 eV off (root mean square), where 0.5 was allowed and predicting no change gives 0.70. A change of insulator was 0.69 eV off for electrons, against 0.64, and 0.87 for holes, against 0.92. Without silica, both were about twice as far off as predicting no change. Against internal photoemission, the conduction edges of insulators other than silica lay 0.5 eV too low on silicon, on average, and 0.5 eV too high on germanium. Barriers for holes were 0.7 eV too high on average, and Al₂O₃'s and HfO₂'s on silicon 0.9 to 2.3 eV too high. Nine of the alloy channels weren't compared, SiGe among them. The channel's gap, which the barrier for electrons subtracts, is unchecked, as are the density, the permittivity and the bonds.", "properties": {}}, "caveats": ["The potential feels no long-range field, and it sets where the ions near the interface end up, and so the interface's dipole. Melting eight pairs again in r²SCAN moved their mean barriers by up to 0.7 eV, and the standard errors leave that out.", "A stack has a gap if r²SCAN gives it over 0.3 eV at its one k-point. The others are averaged in, and the mean is unsound if they are the majority.", "By our own rule, a cell is partly crystallised if its cations' strongest Bragg peak is over half a perfect crystal's. Glassy ones have 0.15 to 0.4 of it, and some lie between.", "The hybrid's gaps of these glasses can miss those of real films by about 2 eV either way. Silica's is 9.9 eV against a measured 8.9 (Afanas'ev and Stesmans, 2000)."], "this_stack": {"electron_barrier_ev": null, "hole_barrier_ev": null, "r2scan_gap_at_one_k_point_ev": 0.069}, "mean_of_all_stacks": {"electron_barrier_ev": null, "hole_barrier_ev": null, "percent_with_a_gap": 0.0}, "partly_crystallised": false, "strongest_bragg_peak_of_the_cations": 0.198, "mean_atom_of_the_channel_faces": {"bonds_to_insulator_anions": 2.25, "bonds_to_insulator_cations": 0.0, "bonds_along_the_face": 0.0, "share_with_under_four_bonds": 0.0}, "largest_force_left_ev_angstrom": 0.595, "quench_ps": 14.1, "structure_from_learned_potential": {"lattice_angstrom": [[10.88, 0.0, 0.0], [0.0, 10.88, 0.0], [0.0, 0.0, 34.223]], "sites_fractional": [["Si", 0.0031, 0.0258, 0.4045], ["Si", 0.1827, 0.2356, 0.4088], ["Si", 0.9742, 0.4787, 0.3974], ["Si", 0.2671, 0.7735, 0.3977], ["Si", 0.4758, 0.9736, 0.4], ["Si", 0.7687, 0.2722, 0.3947], ["Si", 0.5197, 0.5202, 0.3964], ["Si", 0.726, 0.7221, 0.3985], ["Si", 0.114, 0.3699, 0.3589], ["Si", 0.3809, 0.1283, 0.3632], ["Si", 0.1195, 0.8818, 0.3593], ["Si", 0.373, 0.6269, 0.3585], ["Si", 0.6253, 0.3787, 0.3568], ["Si", 0.8744, 0.1229, 0.3577], ["Si", 0.622, 0.8713, 0.3603], ["Si", 0.8735, 0.6258, 0.3588], ["Si", 0.9968, 0.2465, 0.3171], ["Si", 0.2494, 0.0037, 0.32], ["Si", 0.0021, 0.7509, 0.3194], ["Si", 0.2477, 0.4967, 0.3201], ["Si", 0.5005, 0.2491, 0.3191], ["Si", 0.7469, 0.9971, 0.3195], ["Si", 0.4993, 0.7493, 0.3182], ["Si", 0.7512, 0.5021, 0.3175], ["Si", 0.125, 0.125, 0.2782], ["Si", 0.375, 0.375, 0.2782], ["Si", 0.125, 0.625, 0.2782], ["Si", 0.375, 0.875, 0.2782], ["Si", 0.625, 0.125, 0.2782], ["Si", 0.875, 0.375, 0.2782], ["Si", 0.625, 0.625, 0.2782], ["Si", 0.875, 0.875, 0.2782], ["Si", 0.0, 0.0, 0.2384], ["Si", 0.25, 0.25, 0.2384], ["Si", 0.0, 0.5, 0.2384], ["Si", 0.25, 0.75, 0.2384], ["Si", 0.5, 0.0, 0.2384], ["Si", 0.75, 0.25, 0.2384], ["Si", 0.5, 0.5, 0.2384], ["Si", 0.75, 0.75, 0.2384], ["Si", 0.125, 0.375, 0.1987], ["Si", 0.375, 0.125, 0.1987], ["Si", 0.125, 0.875, 0.1987], ["Si", 0.375, 0.625, 0.1987], ["Si", 0.625, 0.375, 0.1987], ["Si", 0.875, 0.125, 0.1987], ["Si", 0.625, 0.875, 0.1987], ["Si", 0.875, 0.625, 0.1987], ["Si", 0.0, 0.25, 0.159], ["Si", 0.25, 0.0, 0.159], ["Si", 0.0, 0.75, 0.159], ["Si", 0.25, 0.5, 0.159], ["Si", 0.5, 0.25, 0.159], ["Si", 0.75, 0.0, 0.159], ["Si", 0.5, 0.75, 0.159], ["Si", 0.75, 0.5, 0.159], ["Si", 0.125, 0.125, 0.1192], ["Si", 0.375, 0.375, 0.1192], ["Si", 0.125, 0.625, 0.1192], ["Si", 0.375, 0.875, 0.1192], ["Si", 0.625, 0.125, 0.1192], ["Si", 0.875, 0.375, 0.1192], ["Si", 0.625, 0.625, 0.1192], ["Si", 0.875, 0.875, 0.1192], ["Si", 0.9973, 0.9997, 0.0755], ["Si", 0.2421, 0.2577, 0.0826], ["Si", 0.999, 0.5026, 0.0789], ["Si", 0.2508, 0.7542, 0.0786], ["Si", 0.505, 0.9966, 0.0787], ["Si", 0.7519, 0.2463, 0.0792], ["Si", 0.5003, 0.5004, 0.0793], ["Si", 0.7591, 0.7473, 0.0795], ["Si", 0.1338, 0.388, 0.0409], ["Si", 0.3716, 0.1347, 0.0469], ["Si", 0.1359, 0.8799, 0.0348], ["Si", 0.3678, 0.6204, 0.0401], ["Si", 0.6337, 0.3754, 0.0408], ["Si", 0.8663, 0.1289, 0.0344], ["Si", 0.6413, 0.8729, 0.0396], ["Si", 0.8869, 0.6322, 0.0359], ["Si", 0.0162, 0.2524, 0.0027], ["Si", 0.2338, 0.0538, 0.0012], ["Si", 0.0544, 0.7162, 0.9955], ["Si", 0.2655, 0.4954, 0.9891], ["Si", 0.4728, 0.2782, 0.0082], ["Si", 0.7631, 0.984, 0.9902], ["Si", 0.525, 0.7227, 0.0066], ["Si", 0.7337, 0.5223, 0.0017], ["O", 0.1925, 0.3874, 0.9562], ["O", 0.9267, 0.1487, 0.914], ["O", 0.1762, 0.7765, 0.5811], ["O", 0.1667, 0.1527, 0.7345], ["O", 0.532, 0.0421, 0.4392], ["O", 0.2369, 0.1685, 0.555], ["O", 0.7298, 0.6991, 0.8345], ["P", 0.8419, 0.8839, 0.4572], ["P", 0.2789, 0.694, 0.7164], ["O", 0.6666, 0.3669, 0.512], ["P", 0.6298, 0.8273, 0.9406], ["O", 0.6595, 0.8961, 0.7982], ["P", 0.5177, 0.7631, 0.6262], ["O", 0.3507, 0.8554, 0.8824], ["O", 0.3649, 0.8704, 0.5479], ["O", 0.54, 0.4602, 0.5689], ["P", 0.1933, 0.0938, 0.5179], ["O", 0.6224, 0.1871, 0.6139], ["O", 0.8963, 0.8818, 0.8982], ["O", 0.6308, 0.3463, 0.8175], ["P", 0.9305, 0.8783, 0.7193], ["P", 0.609, 0.5662, 0.7499], ["P", 0.658, 0.0887, 0.4561], ["P", 0.8116, 0.3759, 0.53], ["O", 0.7644, 0.4938, 0.6551], ["O", 0.9928, 0.7484, 0.724], ["O", 0.5082, 0.2355, 0.5483], ["O", 0.4404, 0.6262, 0.489], ["O", 0.82, 0.2979, 0.7743], ["O", 0.657, 0.6145, 0.7092], ["O", 0.2776, 0.0953, 0.4851], ["O", 0.3919, 0.173, 0.6079], ["O", 0.428, 0.6321, 0.8874], ["O", 0.2109, 0.7002, 0.4358], ["P", 0.5095, 0.8923, 0.5506], ["O", 0.6643, 0.1136, 0.4975], ["P", 0.7028, 0.9476, 0.7565], ["O", 0.0311, 0.7793, 0.9516], ["P", 0.6575, 0.5652, 0.6644], ["O", 0.0858, 0.9908, 0.9266], ["O", 0.1603, 0.9622, 0.5352], ["O", 0.0539, 0.5332, 0.4345], ["O", 0.1923, 0.6518, 0.8982], ["P", 0.2428, 0.3282, 0.9194], ["O", 0.9517, 0.1201, 0.4451], ["P", 0.0771, 0.6763, 0.6926], ["P", 0.926, 0.3937, 0.862], ["O", 0.7343, 0.748, 0.9503], ["P", 0.7408, 0.3928, 0.799], ["O", 0.8374, 0.3681, 0.8983], ["O", 0.7473, 0.984, 0.4396], ["O", 0.9075, 0.3042, 0.4866], ["O", 0.6368, 0.6918, 0.6416], ["P", 0.7875, 0.1976, 0.7387], ["O", 0.4843, 0.0604, 0.9076], ["P", 0.0032, 0.217, 0.4729], ["O", 0.5296, 0.4954, 0.6602], ["O", 0.9007, 0.9473, 0.9718], ["O", 0.5072, 0.7966, 0.964], ["O", 0.4735, 0.8649, 0.6495], ["O", 0.3172, 0.0514, 0.9601], ["O", 0.1458, 0.2281, 0.9078], ["O", 0.3807, 0.3867, 0.9959], ["O", 0.8534, 0.5016, 0.5246], ["P", 0.8255, 0.3444, 0.9443], ["O", 0.1161, 0.2788, 0.4513], ["P", 0.4545, 0.7757, 0.8758], ["O", 0.8402, 0.4484, 0.8291], ["O", 0.7292, 0.5065, 0.7696], ["O", 0.5814, 0.8142, 0.8973], ["O", 0.5988, 0.6954, 0.7716], ["O", 0.5546, 0.7954, 0.5826], ["P", 0.4043, 0.505, 0.4753], ["O", 0.7864, 0.4766, 0.9586], ["O", 0.7365, 0.25, 0.9553], ["O", 0.8725, 0.891, 0.4981], ["P", 0.2539, 0.1366, 0.6009], ["P", 0.0707, 0.1917, 0.8273], ["O", 0.9512, 0.2607, 0.8435], ["O", 0.6914, 0.2034, 0.4299], ["O", 0.1451, 0.6017, 0.9884], ["O", 0.5187, 0.0202, 0.572], ["O", 0.5713, 0.8771, 0.5137], ["O", 0.1922, 0.7699, 0.6858], ["P", 0.0486, 0.1062, 0.7461], ["P", 0.3017, 0.5828, 0.9073], ["O", 0.1665, 0.1896, 0.6274], ["O", 0.1651, 0.5976, 0.7216], ["O", 0.3277, 0.7539, 0.7506], ["O", 0.3286, 0.2244, 0.3985], ["O", 0.3727, 0.8714, 0.4131], ["O", 0.3613, 0.2518, 0.9234], ["P", 0.5444, 0.3744, 0.5364], ["O", 0.8962, 0.9209, 0.6809], ["O", 0.7591, 0.0774, 0.7683], ["O", 0.3437, 0.5638, 0.9503], ["O", 0.4377, 0.3926, 0.5038], ["O", 0.1812, 0.264, 0.8234], ["O", 0.9526, 0.8993, 0.4272], ["O", 0.0176, 0.1167, 0.7925], ["O", 0.1394, 0.0928, 0.4049], ["O", 0.869, 0.3762, 0.4102], ["P", 0.3956, 0.5478, 0.6516], ["O", 0.061, 0.1492, 0.5098], ["O", 0.2622, 0.4892, 0.4657], ["O", 0.7809, 0.763, 0.4416], ["O", 0.6097, 0.603, 0.9967], ["O", 0.3792, 0.6279, 0.6909], ["O", 0.8276, 0.2823, 0.5597], ["O", 0.0273, 0.9626, 0.7422], ["O", 0.8237, 0.8637, 0.7509], ["P", 0.9661, 0.893, 0.934], ["O", 0.3022, 0.4592, 0.6424], ["P", 0.6348, 0.7577, 0.8116], ["P", 0.2349, 0.8875, 0.568], ["P", 0.5241, 0.1583, 0.5874], ["O", 0.624, 0.619, 0.41], ["O", 0.5055, 0.1814, 0.9717], ["O", 0.2563, 0.989, 0.6006], ["P", 0.4235, 0.1246, 0.9389], ["O", 0.6637, 0.9648, 0.9525], ["O", 0.4214, 0.6533, 0.6204], ["O", 0.9304, 0.1683, 0.7276], ["O", 0.6143, 0.9457, 0.7252], ["O", 0.0787, 0.0817, 0.8594], ["O", 0.0109, 0.6207, 0.661], ["O", 0.5037, 0.7674, 0.8325], ["O", 0.5006, 0.4898, 0.7505], ["O", 0.0337, 0.4646, 0.8721], ["P", 0.0502, 0.1117, 0.9033], ["O", 0.1206, 0.1483, 0.9903], ["P", 0.1477, 0.6008, 0.4644], ["O", 0.2857, 0.4336, 0.8917], ["O", 0.4661, 0.4562, 0.4364], ["O", 0.9555, 0.3287, 0.9644]]}, "structure_after_r2scan": {"lattice_angstrom": [[10.88, 0.0, 0.0], [0.0, 10.88, 0.0], [0.0, 0.0, 34.223]], "sites_fractional": [["Si", 0.9842, 0.0604, 0.4089], ["Si", 0.191, 0.2276, 0.4041], ["Si", 0.9741, 0.4772, 0.3972], ["Si", 0.271, 0.7734, 0.3992], ["Si", 0.4815, 0.969, 0.3989], ["Si", 0.7663, 0.2782, 0.3946], ["Si", 0.5226, 0.5232, 0.397], ["Si", 0.7299, 0.7207, 0.3975], ["Si", 0.1158, 0.3705, 0.3589], ["Si", 0.3919, 0.12, 0.36], ["Si", 0.142, 0.8641, 0.3531], ["Si", 0.3735, 0.6271, 0.3591], ["Si", 0.6234, 0.3814, 0.3565], ["Si", 0.8686, 0.1289, 0.3564], ["Si", 0.6254, 0.8674, 0.3599], ["Si", 0.8748, 0.6227, 0.3585], ["Si", 0.9981, 0.2484, 0.3171], ["Si", 0.2548, 0.0069, 0.3183], ["Si", 0.9989, 0.7492, 0.3187], ["Si", 0.2478, 0.4975, 0.3201], ["Si", 0.5024, 0.2502, 0.318], ["Si", 0.7459, 0.996, 0.3191], ["Si", 0.4992, 0.749, 0.3181], ["Si", 0.7512, 0.5021, 0.3171], ["Si", 0.125, 0.125, 0.2782], ["Si", 0.375, 0.375, 0.2782], ["Si", 0.125, 0.625, 0.2782], ["Si", 0.375, 0.875, 0.2782], ["Si", 0.625, 0.125, 0.2782], ["Si", 0.875, 0.375, 0.2782], ["Si", 0.625, 0.625, 0.2782], ["Si", 0.875, 0.875, 0.2782], ["Si", 0.0, 0.0, 0.2384], ["Si", 0.25, 0.25, 0.2384], ["Si", 0.0, 0.5, 0.2384], ["Si", 0.25, 0.75, 0.2384], ["Si", 0.5, 0.0, 0.2384], ["Si", 0.75, 0.25, 0.2384], ["Si", 0.5, 0.5, 0.2384], ["Si", 0.75, 0.75, 0.2384], ["Si", 0.125, 0.375, 0.1987], ["Si", 0.375, 0.125, 0.1987], ["Si", 0.125, 0.875, 0.1987], ["Si", 0.375, 0.625, 0.1987], ["Si", 0.625, 0.375, 0.1987], ["Si", 0.875, 0.125, 0.1987], ["Si", 0.625, 0.875, 0.1987], ["Si", 0.875, 0.625, 0.1987], ["Si", 0.0, 0.25, 0.159], ["Si", 0.25, 0.0, 0.159], ["Si", 0.0, 0.75, 0.159], ["Si", 0.25, 0.5, 0.159], ["Si", 0.5, 0.25, 0.159], ["Si", 0.75, 0.0, 0.159], ["Si", 0.5, 0.75, 0.159], ["Si", 0.75, 0.5, 0.159], ["Si", 0.125, 0.125, 0.1192], ["Si", 0.375, 0.375, 0.1192], ["Si", 0.125, 0.625, 0.1192], ["Si", 0.375, 0.875, 0.1192], ["Si", 0.625, 0.125, 0.1192], ["Si", 0.875, 0.375, 0.1192], ["Si", 0.625, 0.625, 0.1192], ["Si", 0.875, 0.875, 0.1192], ["Si", 0.9965, 0.9985, 0.0755], ["Si", 0.2426, 0.2563, 0.0827], ["Si", 0.9978, 0.5027, 0.0789], ["Si", 0.2492, 0.7542, 0.0785], ["Si", 0.5038, 0.997, 0.0791], ["Si", 0.7513, 0.2456, 0.0794], ["Si", 0.4976, 0.5009, 0.0798], ["Si", 0.7578, 0.7479, 0.0795], ["Si", 0.1292, 0.383, 0.0412], ["Si", 0.3676, 0.1302, 0.0467], ["Si", 0.1322, 0.877, 0.0341], ["Si", 0.3627, 0.6183, 0.0401], ["Si", 0.6261, 0.371, 0.0421], ["Si", 0.8631, 0.1245, 0.0348], ["Si", 0.637, 0.8723, 0.04], ["Si", 0.8818, 0.6296, 0.036], ["Si", 0.0126, 0.2461, 0.0037], ["Si", 0.2297, 0.0502, 0.0009], ["Si", 0.0465, 0.7128, 0.9958], ["Si", 0.2548, 0.4891, 0.9917], ["Si", 0.4666, 0.2748, 0.0085], ["Si", 0.7575, 0.9823, 0.9905], ["Si", 0.5207, 0.721, 0.0085], ["Si", 0.7251, 0.5185, 0.0041], ["O", 0.1824, 0.3759, 0.9564], ["O", 0.924, 0.1494, 0.9165], ["O", 0.1868, 0.7635, 0.5763], ["O", 0.0836, 0.2127, 0.7319], ["O", 0.5378, 0.04, 0.4378], ["O", 0.2484, 0.1548, 0.5537], ["O", 0.689, 0.6743, 0.8378], ["P", 0.8509, 0.8911, 0.4553], ["P", 0.2539, 0.728, 0.7167], ["O", 0.6325, 0.4084, 0.5125], ["P", 0.6193, 0.8244, 0.9414], ["O", 0.64, 0.8766, 0.8028], ["P", 0.5381, 0.8134, 0.6294], ["O", 0.3287, 0.8533, 0.8892], ["O", 0.3892, 0.8384, 0.5477], ["O", 0.4997, 0.4699, 0.5712], ["P", 0.2221, 0.0811, 0.5147], ["O", 0.6407, 0.1708, 0.6007], ["O", 0.8887, 0.8757, 0.8972], ["O", 0.5763, 0.3961, 0.8263], ["P", 0.8903, 0.9004, 0.7168], ["P", 0.59, 0.5642, 0.7512], ["P", 0.6588, 0.0931, 0.4557], ["P", 0.7667, 0.4495, 0.5284], ["O", 0.7515, 0.5237, 0.6556], ["O", 0.9686, 0.778, 0.7192], ["O", 0.4974, 0.2473, 0.5448], ["O", 0.4311, 0.6345, 0.4847], ["O", 0.7504, 0.2883, 0.7876], ["O", 0.6518, 0.6294, 0.7144], ["O", 0.3144, 0.0917, 0.4843], ["O", 0.4055, 0.1636, 0.6055], ["O", 0.4104, 0.6301, 0.8897], ["O", 0.1963, 0.7136, 0.436], ["P", 0.5273, 0.8873, 0.5476], ["O", 0.6605, 0.12, 0.497], ["P", 0.6696, 0.9388, 0.7621], ["O", 0.0213, 0.7733, 0.9515], ["P", 0.6502, 0.5982, 0.6684], ["O", 0.0785, 0.9832, 0.9246], ["O", 0.1941, 0.9458, 0.5294], ["O", 0.0453, 0.5408, 0.4342], ["O", 0.1744, 0.642, 0.8981], ["P", 0.2353, 0.3206, 0.9199], ["O", 0.954, 0.1521, 0.4467], ["P", 0.059, 0.7184, 0.6871], ["P", 0.896, 0.3827, 0.8667], ["O", 0.7242, 0.7428, 0.9479], ["P", 0.6958, 0.407, 0.8082], ["O", 0.8104, 0.3515, 0.9025], ["O", 0.7564, 0.9943, 0.4397], ["O", 0.9782, 0.3313, 0.4939], ["O", 0.6412, 0.7333, 0.65], ["P", 0.7114, 0.2009, 0.7502], ["O", 0.4792, 0.0605, 0.907], ["P", 0.0383, 0.2299, 0.4746], ["O", 0.5172, 0.5424, 0.6607], ["O", 0.8925, 0.9444, 0.9705], ["O", 0.4989, 0.7936, 0.9656], ["O", 0.5046, 0.9296, 0.6467], ["O", 0.3125, 0.048, 0.9595], ["O", 0.147, 0.2147, 0.9054], ["O", 0.3752, 0.3825, 0.9954], ["O", 0.8155, 0.5441, 0.5029], ["P", 0.8145, 0.3327, 0.9492], ["O", 0.1532, 0.2674, 0.4491], ["P", 0.4315, 0.7744, 0.8808], ["O", 0.8064, 0.4456, 0.8359], ["O", 0.7064, 0.5078, 0.7736], ["O", 0.5627, 0.8138, 0.8986], ["O", 0.5545, 0.6818, 0.776], ["O", 0.5858, 0.8239, 0.5854], ["P", 0.3928, 0.5126, 0.4723], ["O", 0.7714, 0.4647, 0.9613], ["O", 0.7337, 0.2338, 0.9627], ["O", 0.8865, 0.8936, 0.4958], ["P", 0.269, 0.1182, 0.5989], ["P", 0.0337, 0.189, 0.8269], ["O", 0.9153, 0.2539, 0.845], ["O", 0.6899, 0.2089, 0.4298], ["O", 0.1322, 0.5949, 0.9888], ["O", 0.5048, 0.0276, 0.5576], ["O", 0.5938, 0.8609, 0.5123], ["O", 0.176, 0.8128, 0.6862], ["P", 0.9845, 0.1364, 0.7453], ["P", 0.2838, 0.5753, 0.9087], ["O", 0.1799, 0.1636, 0.6262], ["O", 0.142, 0.6288, 0.7143], ["O", 0.2905, 0.7767, 0.754], ["O", 0.3349, 0.2095, 0.3954], ["O", 0.374, 0.8734, 0.4138], ["O", 0.357, 0.2496, 0.9235], ["P", 0.51, 0.3903, 0.5375], ["O", 0.8298, 0.9298, 0.6805], ["O", 0.6982, 0.0734, 0.7768], ["O", 0.3269, 0.5577, 0.9511], ["O", 0.4083, 0.4044, 0.5039], ["O", 0.1398, 0.2645, 0.8192], ["O", 0.9606, 0.92, 0.425], ["O", 0.9732, 0.1153, 0.792], ["O", 0.1289, 0.0891, 0.4002], ["O", 0.868, 0.3775, 0.4113], ["P", 0.3884, 0.6052, 0.6518], ["O", 0.0891, 0.1258, 0.5035], ["O", 0.255, 0.5, 0.4588], ["O", 0.7935, 0.7712, 0.4385], ["O", 0.6047, 0.6024, 0.9969], ["O", 0.3663, 0.6747, 0.6928], ["O", 0.8072, 0.3763, 0.5611], ["O", 0.99, 0.9965, 0.732], ["O", 0.8045, 0.8819, 0.7542], ["P", 0.9572, 0.8864, 0.9332], ["O", 0.2912, 0.5276, 0.6379], ["P", 0.5986, 0.7427, 0.8159], ["P", 0.2561, 0.869, 0.5641], ["P", 0.5279, 0.1539, 0.5797], ["O", 0.6271, 0.6207, 0.4116], ["O", 0.5006, 0.1787, 0.9716], ["O", 0.2808, 0.9717, 0.5962], ["P", 0.4188, 0.1225, 0.9389], ["O", 0.6571, 0.9612, 0.9528], ["O", 0.4273, 0.7174, 0.6244], ["O", 0.8497, 0.1779, 0.7332], ["O", 0.5818, 0.9223, 0.7309], ["O", 0.0535, 0.0791, 0.8578], ["O", 0.0009, 0.6778, 0.6517], ["O", 0.4709, 0.7696, 0.8358], ["O", 0.4917, 0.4794, 0.7426], ["O", 0.0066, 0.4495, 0.8761], ["P", 0.0429, 0.1064, 0.9032], ["O", 0.1163, 0.1438, 0.9892], ["P", 0.1398, 0.6061, 0.4637], ["O", 0.2732, 0.4279, 0.892], ["O", 0.4648, 0.4561, 0.4363], ["O", 0.9484, 0.3261, 0.9664]]}, "definitions": "The barrier for holes is the channel's valence edge less the insulator's, and that for electrons is the insulator's conduction edge less the channel's. By our own rule, the glass's valence edge passes over one filled level for every 20 anions, which in oxides usually puts it 0.2 to 0.7 eV under the highest, and with nitrogen can put it further. Its conduction edge passes over up to as many empty levels that are spread over fewer than ten atoms.", "notes_on_the_results": {"why_null": "Most of this design's stacks have no gap, so charge can cross their interfaces and pin the line-up. The mean barriers are left null, as are those of each stack with no gap."}, "run_times": ["r²SCAN and HSE06 on the channel's crystal in our DFT code (8 atoms): 26 s on 16 vCPUs (Intel Xeon).", "melt, quench and vibrations of the glass with PET-MAD, 6 runs (112 atoms): 2,227 to 4,585 s each on 4 vCPUs (AMD EPYC).", "r²SCAN relaxation of the glass in our DFT code, 6 runs (112 atoms): 419 to 1,302 s each on 16 vCPUs (AMD EPYC, Intel Xeon).", "levels of the glass in our DFT code, once with HSE06 and twice with dielectric-dependent PBE0, 6 runs (112 atoms): 231 to 445 s each on 16 vCPUs (AMD EPYC, Intel Xeon).", "melt and quench of the insulator on the channel with PET-MAD, 10 runs (223 atoms): 737 to 2,651 s each on 16 vCPUs (AMD EPYC, Intel Xeon).", "r²SCAN relaxation of the stack in our DFT code, 10 runs (223 atoms): 183 to 403 s each on 16 vCPUs (AMD EPYC, Intel Xeon)."]}